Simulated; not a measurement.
{"formula": "Na3CrPu2Te6", "space_group": "C2/m", "property": "Bader charges", "method": {"name": "r²SCAN+rVV10, with Bader's analysis of the density", "program": "our DFT code", "known_error": "In our tests on over 100 crystals, our DFT code's and VASP's mean charges of an element differed by 0.01 e in the median, and by about 0.3 e at most, in perchlorates, where our DFT code's match a calculation with all the electrons."}, "notes": ["A Bader charge is not an oxidation state: in a salt it's usually smaller, and in an alloy it also counts how the atoms share the space.", "Our own script averages the atoms' charges, and gives any maximum of the density on a bond between two like atoms of a non-metal or metalloid to those atoms.", "The values leave out spin–orbit coupling.", "The remaining notes are on the crystal's structure and ground state.", "A partly filled 5f shell has several states in r²SCAN, and a calculation can end in one that is up to 0.1 eV per atom above the lowest, with another gap and another ranking of the magnetic orders. In our tests, r²SCAN's volumes for metals with moments on plutonium ran from 6% too small to 10% too large.", "The ground state's moments on plutonium are the spins alone, without the orbital moments that spin–orbit coupling brings. The real moments on plutonium, and their order, may be quite different, and in many such metals they vanish.", "r²SCAN+rVV10 can choose the wrong magnetic order, or give one to a crystal that really has none."], "caution": "The crystal's structure or ground state is in some doubt; see the notes after the results.", "values": {"mean_charges_e": {"Na": 0.85, "Cr": 1.09, "Pu": 1.59, "Te": -1.13}, "mean_basin_volumes_Å3": {"Na": 10.2, "Cr": 13.2, "Pu": 23.1, "Te": 45.7}}, "structure": {"cell": {"a": 7.519, "b": 13.228, "c": 7.763, "beta": 109.35}, "sites": [["Na", "2a", 0, 0, 0], ["Na", "4g", 0, 0.3252, 0], ["Cr", "2d", 0, 0.5, 0.5], ["Pu", "4h", 0, 0.1647, 0.5], ["Te", "4i", 0.2721, 0, 0.7299], ["Te", "8j", 0.2274, 0.3475, 0.7263]], "relaxed_in": "r²SCAN+rVV10", "starting_structure": "a calculated one from the Alexandria database"}, "ground_state": {"method": "r²SCAN+rVV10", "program": "our DFT code", "energy_above_hull_meV_per_atom": 41, "magnetic_order": "ferromagnetic", "kind_of_order_is_decided_in_this_method": false}, "notes_on_the_results": {"notes": ["The remaining notes are on the crystal's structure and ground state.", "The magnetic order is undecided, since the lowest states are too close to rank with confidence.", "Calculated moments can open a gap as narrow as this crystal's in one that is really a metal, as r²SCAN's do in TaSe₂, though a real gap may also be wider."]}, "run_times": {"this_property": ["Our DFT code, r²SCAN+rVV10 single point with Bader charges (12 atoms, 294 k-points, spin-polarised): 69 s on 16 vCPUs (AMD EPYC)."]}}